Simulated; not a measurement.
{"formula": "Cs2Rb5O2Br3", "space_group": "I4/mmm", "property": "relaxed structure and formation energy", "method": {"name": "r²SCAN+rVV10", "program": "dft"}, "notes": ["A learned potential took the relaxation's first steps, and DFT finished it. No distortion of lower symmetry was looked for, except any that an order of spins or orbitals brings, so the crystal may be unstable against one.", "The hull is built from a list of measured and predicted phases of these elements, in the same method. Most of those were relaxed by a learned potential and then loosely by DFT, which in a few left the potential's cell as it was.", "A label such as Rb1 counts that element's sites, in the structure's order.", "The formation energy is relative to bcc Cs, bcc Rb, O₂ molecules and solid Br₂.", "Our list of phases has no other structure of this formula, so none was compared."], "caution": "Some of these results are doubtful; see the notes after them.", "values": {"formation_energy_eV_per_atom": -1.586, "energy_above_hull_meV_per_atom": 10, "cohesive_energy_eV_per_atom": 2.91, "band_gap_eV": 1.08, "gap_is_direct": true, "least_direct_gap_eV": 1.08, "density_g_per_cm3": 3.81, "volume_Å3_per_atom": 35.05, "magnetic_order": "none", "dimensions_of_bonding": 3, "is_polar": false, "nearest_neighbours_Å": {"Cs–O": 2.69, "Rb–O": 2.72, "Rb–Br": 3.57}, "neighbours": {"Cs": "1 O at 2.69 Å and 5 Br (1 at 3.80 and 4 at 3.88 Å) [CsOBr₅ octahedron, uneven bonds, angles 83 to 97°]", "Rb1": "2 O at 2.75 Å (180° apart), 8 Rb at 3.79 Å and 4 Br at 3.85 Å [RbO₂Br₄ octahedron]", "Rb2": "2 O at 2.72 Å (175° apart), 4 Br (2 at 3.57 and 2 at 3.79 Å) and 6 Rb (2 at 3.79 and 4 at 3.85 Å) [RbO₂Br₄ octahedron, angles 84 to 99°]", "O": "1 Cs at 2.69 Å and 5 Rb (4 at 2.72 and 1 at 2.75 Å)", "Br1": "12 Rb (8 at 3.79 and 4 at 3.85 Å)", "Br2": "4 Rb at 3.57 Å and 5 Cs (1 at 3.80 and 4 at 3.88 Å)"}, "shortest_distances_of_other_pairs_Å": {"Cs–Rb": 3.91}, "lowest_mixture_of_other_formulas": [{"formula": "Rb3OBr", "space_group": "Pnma", "share_of_atoms": 0.417, "formation_energy_eV_per_atom": -1.483, "structure_is_by_analogy": true}, {"formula": "Rb6OBr4", "space_group": "R-3c", "share_of_atoms": 0.306, "formation_energy_eV_per_atom": -1.77, "structure_is_from": "the Materials Project"}, {"formula": "Cs3OBr", "space_group": "P6_3/mmc", "share_of_atoms": 0.278, "formation_energy_eV_per_atom": -1.576, "structure_is_from": "the Materials Project"}], "energy_above_that_mixture_meV_per_atom": 10}, "structure": {"cell": {"a": 5.444, "c": 28.388}, "sites": [["Cs", "4e", 0, 0, 0.1919], ["Rb", "2a", 0, 0, 0], ["Rb", "8g", 0, 0.5, 0.093], ["O", "4e", 0, 0, 0.0969], ["Br", "2b", 0, 0, 0.5], ["Br", "4e", 0, 0, 0.3256]], "relaxed_in": "r²SCAN+rVV10", "before_relaxation": {"source": "a calculated one from the Alexandria database", "space_group": "I4/mmm", "cell": {"a": 5.587, "c": 29.362}, "sites": [["Cs", "4e", 0, 0, 0.1905], ["Rb", "2a", 0, 0, 0], ["Rb", "8g", 0, 0.5, 0.094], ["O", "4e", 0, 0, 0.0966], ["Br", "2b", 0, 0, 0.5], ["Br", "4e", 0, 0, 0.3241]]}}, "notes_on_the_results": {"notes": ["The relaxed crystal is itself among the listed phases, one from Alexandria.", "No moments survive from a start with parallel spins.", "The band gap is direct, at Γ.", "At its size, the gap in r²SCAN+rVV10 is typically 20 to 40% too narrow, by our tests, and can be under half the real one."], "on_the_method": {"known_error": "On compounds with a large volume per atom in our tests, it missed measured formation enthalpies by 0.06 eV per atom and volumes by 1.7% on average. Its competing phases and elements may have used any of our builds. Put on one zero, their energies agreed within 0.13 meV per atom in nine of ten, but about one magnetic run in fifty ended in another state."}}, "run_times": {"relaxation_and_ground_state": ["The learned potential PET-MAD, first guess at the structure, which DFT may not use (12 atoms): 12 s on 4 vCPUs (AMD EPYC).", "r²SCAN+rVV10 single point (12 atoms, 25 k-points, spin-polarised): 19 s on 4 vCPUs (Intel Xeon).", "r²SCAN+rVV10 relaxation (12 atoms, 25 k-points, 7 steps): 11 s on 4 vCPUs (AMD EPYC).", "r²SCAN+rVV10 relaxation (12 atoms, 100 k-points, 2 steps): 7 s on 16 vCPUs (Intel Xeon).", "r²SCAN+rVV10 single point with band energies (12 atoms, 25 k-points, bands at 29 k-points): 4 s on 16 vCPUs (AMD EPYC).", "r²SCAN+rVV10 single point with band energies, 3 runs (12 atoms, 25 k-points): from 9 s (bands at 4 k-points) to 10 s (bands at 6 k-points) on 4 vCPUs (Intel Xeon), summing to 29 s.", "Together these used 7.7 vCPU-minutes."]}}